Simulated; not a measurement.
{"formula": "HoIr", "space_group": "Pm-3m", "property": "relaxed structure and ground state", "method": {"name": "BLYP", "program": "our DFT code", "in_general": "The crystal is relaxed with density functional theory in our DFT code, a plane-wave PAW code, using BLYP, a GGA functional, with spin. DFT starts from a learned potential's guess (PET-MAD or PET-OMat) where that lies near the starting structure, and from the starting structure too where the guess goes far. A few collinear magnetic orders are tried wherever a moment survives, and the relaxation keeps the starting symmetry unless such an order lowers it. All this is at 0 K, for perfectly ordered crystals, without zero-point energy, spin–orbit coupling, a Hubbard U or long-range dispersion forces.", "caveats": ["Holding 4f in the core can leave false steps in formation energy against La and Lu, which keep it in the valence. We haven't measured them in BLYP. A frozen 4f shell overstates the lanthanides' contraction. In our r²SCAN tests against measured cells, insulators' volumes were typically 2% too large with Pr or Nd and 1 to 2% too small with Dy to Tm, against 0.5% too large with Y, La or Lu.", "Our PAW files hold the 4f electrons of Ho in the core, as those of a trivalent ion, so its 4f moments and levels are left out unless a method treats that shell by name."]}, "notes": ["Ho is calculated as trivalent, with its 4f electrons held in the core, so their moment and levels are left out. Its PAW file is pslibrary's, regenerated by Quantum ESPRESSO 7.5's atomic code with an added f projector that was set by agreement with VASP.", "Holding 4f in the core can leave false steps in formation energy against La and Lu, which keep it in the valence. We haven't measured them in BLYP. A frozen 4f shell overstates the lanthanides' contraction. In our r²SCAN tests against measured cells, insulators' volumes were typically 2% too large with Pr or Nd and 1 to 2% too small with Dy to Tm, against 0.5% too large with Y, La or Lu."], "values": {"volume_Å3_per_atom": 20.79, "density_g_per_cm3": 14.26, "formation_energy_eV_per_atom": -1.017, "band_gap_eV": 0.0, "magnetic_order_without_4f_moments": "none"}, "structure": {"cell": {"a": 3.464}, "sites": [["Ho", "1a", 0, 0, 0], ["Ir", "1b", 0.5, 0.5, 0.5]], "relaxed_in": "BLYP", "starting_structure": "a measured one from the Crystallography Open Database", "before_relaxation": {"space_group": "Pm-3m", "cell": {"a": 3.383}, "sites": [["Ho", "1a", 0, 0, 0], ["Ir", "1b", 0.5, 0.5, 0.5]]}}, "measured": ["Measured at an unlisted temperature: a = 3.383 Å (Acta Crystallographica 18, 837, 1965; COD 2310186). The relaxed volume is 7.4% larger."], "notes_on_the_results": {"notes": ["Relaxed HoIr: space group Pm-3m, 2 atoms in the primitive cell, 20.79 Å³ per atom, 14.26 g/cm³", "Neighbours: Ho has 8 Ir at 3.00 Å and 6 Ho at 3.46 Å. Ir has 8 Ho at 3.00 Å and 6 Ir at 3.46 Å.", "Formation energy: −1.017 eV per atom, from hcp Ho (space group P6_3/mmc) and fcc Ir (space group Fm-3m).", "Magnetism: no moments. No lower state came from starting with parallel or opposed spins. The first, coarse run had moments, which died in the relaxation. Ho's 4f moment is left out, since its 4f electrons are held in the core.", "Band gap (BLYP): none, so it is a metal. The density of states at the Fermi level, averaged over about 0.1 eV, is 0.49 per eV per atom."]}, "run_times": {"this_calculation": ["Our DFT code, BLYP single point, 10 runs: from 1 s (2 atoms, 256 k-points, spin-polarised) to 9 s (4 atoms, 864 k-points, spin-polarised, light settings) on 4 vCPUs (AMD EPYC), summing to 29 s.", "Our DFT code, BLYP relaxation, 3 runs (2 atoms): from 7 s (5,324 k-points, 4 steps) to 14 s (2,916 k-points, spin-polarised, 6 steps) on 4 vCPUs (AMD EPYC), summing to 35 s.", "Our DFT code, BLYP single point with band energies (2 atoms, 11×11×11 k-mesh, bands at 190 k-points): 2 s on 4 vCPUs (AMD EPYC).", "Together these used 4.4 vCPU-minutes."]}}